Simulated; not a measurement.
{"formula": "K3GaBi2", "space_group": "Ibam", "property": "spin–orbit splittings at the band edges", "method": {"name": "r²SCAN with spin–orbit coupling", "program": "dft", "known_error": "In our tests on 11 semiconductors with no atom heavier than tellurium, r²SCAN's split-off energies were typically 5% under the measured ones (in Carrier and Wei, arXiv:cond-mat/0403409), while its gaps are usually too narrow, and its spin splittings have had only one test against measurement (Sakano et al., arXiv:1205.3005)."}, "notes": ["The bands, and so the gap, were made self-consistent with spin–orbit coupling, with no atom moved.", "The crystal has an inversion, which with time reversal keeps every level twofold, so no band's spins are split.", "The remaining notes are on the crystal's structure and ground state.", "The ground state's two gaps alone don't show whether spin–orbit coupling has inverted the bands.", "Without spin–orbit coupling, the gap in r²SCAN+rVV10 of a compound of Pb, Bi or Po can be far wider than the real one, as it is in PbTe and Bi₂Te₃.", "With spin–orbit coupling a gap in r²SCAN+rVV10 is usually too narrow, unless the bands are inverted, so it needn't be nearer the real one than the gap without."], "caution": "Some of these results are doubtful; see the notes after them.", "values": {"r²SCAN_gap_without_the_coupling_eV": 0.49, "r²SCAN_gap_with_the_coupling_eV": 0.11, "valence_top_at": "Γ", "conduction_bottom_at": "Γ", "valence_spin_splitting_meV": 0, "valence_spin_splitting_coefficient_α_eV_Å": 0, "conduction_spin_splitting_meV": 0, "conduction_spin_splitting_coefficient_α_eV_Å": 0}, "structure": {"cell": {"a": 8.753, "b": 14.612, "c": 7.405}, "sites": [["K", "4a", 0, 0, 0.25], ["K", "8j", 0.1847, 0.3269, 0], ["Ga", "4b", 0.5, 0, 0.25], ["Bi", "8j", 0.1888, 0.5929, 0]], "relaxed_in": "r²SCAN+rVV10", "starting_structure": "a calculated one from the Open Quantum Materials Database"}, "ground_state": {"method": "r²SCAN+rVV10", "program": "dft", "energy_above_hull_meV_per_atom": 21, "magnetic_order": "none"}, "notes_on_the_results": {"notes": ["In so narrow a gap the coupling may have inverted the bands, which this calculation doesn't check.", "Without the coupling, neither edge is a threefold level that lies clear of the other bands, so no split-off energy is given."]}, "run_times": {"this_property": ["r²SCAN single point, 2 runs (12 atoms): 13 s (3×3×3 k-mesh) and 21 s (75 k-points) on 4 vCPUs (Intel Xeon).", "r²SCAN single point with band energies (12 atoms, 72 k-points, bands at 66 k-points): 17 s on 16 vCPUs (Intel Xeon).", "r²SCAN single point with band energies, 2 runs (12 atoms, 72 k-points): 23 s (bands at 12 k-points) and 23 s (bands at 10 k-points) on 4 vCPUs (Intel Xeon).", "r²SCAN+SOC single point with band energies (12 atoms, 32 k-points, with a search for the band edges over many further k-points): 35 s on 16 vCPUs (Intel Xeon).", "Together these used 19 vCPU-minutes."]}}